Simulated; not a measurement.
{"formula": "ZnTe", "space_group": "P6_3mc", "property": "lattice thermal conductivity", "of": {"temperature_K": 600}, "method": {"name": "the phonons' Boltzmann equation with three-phonon, four-phonon and isotope scattering, and wave-like tunnelling between branches, on forces from r²SCAN+rVV10", "program": "The DFT code, phono3py 4.13 and FourPhonon 1.3, with our own scripts for the force constants", "known_error": "In our tests near 300 K, some in PBEsol, crystals that were too anharmonic for this method or had imaginary modes came out at 0.3 to 4 times the measured value."}, "notes": ["An element's sites are numbered in the order in which the structure lists them.", "Wavevectors q are in the reciprocal axes of the conventional cell.", "The values leave out spin–orbit coupling.", "The remaining notes are on the crystal's structure and ground state.", "A crystal with this formula and space group has been made, but this one began from another, predicted structure, and needn't have the same arrangement of atoms.", "The gap in r²SCAN+rVV10 is typically 20 to 30% too narrow, by our tests.", "With spin–orbit coupling a gap in r²SCAN+rVV10 is usually too narrow, so it needn't be nearer the real one than the gap without."], "caution": "Some of these results are doubtful; see the notes after them.", "structure": {"cell": {"a": 4.297, "c": 28.127}, "sites": [["Zn", "2a", 0, 0, 0], ["Zn", "2b", "1/3", "2/3", 0.1248], ["Zn", "2b", "1/3", "2/3", 0.3752], ["Zn", "2b", "1/3", "2/3", 0.7499], ["Te", "2a", 0, 0, 0.0936], ["Te", "2b", "1/3", "2/3", 0.2184], ["Te", "2b", "1/3", "2/3", 0.4687], ["Te", "2b", "1/3", "2/3", 0.8438]], "relaxed_in": "r²SCAN+rVV10", "starting_structure": "a guess, made by putting other elements into another crystal's structure, and relaxing or resizing it with learned potentials"}, "values": {"conductivity_W_per_m_K": null}, "ground_state": {"method": "r²SCAN+rVV10", "program": "dft", "energy_above_hull_meV_per_atom": 0, "magnetic_order": "none"}, "notes_on_the_results": {"notes": ["The conductivity isn't settled, since in displacements as large as thermal motion's at 600 K the cubic forces are 30.4% of the harmonic ones, and we trust force constants of the lattice at rest only up to 30%. Its phonons' widths are on average 3.0% of their frequencies. The fitted force constants give no imaginary phonon.", "The solution itself came to 7.73 W/(m K), as a mean over directions. That and the figures below may be far off, and count as no values. In our tests, crystals that were too anharmonic mostly came out at 0.4 to 0.9 times their measured conductivities, but CuI at 4 times. The force constants were fitted to the forces in 84 randomly displaced supercells, with Born charges found by perturbation theory with r²SCAN.", "By direction, the solution came to 8.64 W/(m K) in the plane of a and b, and 5.93 along c.", "The heat capacity is 1.46 MJ/(m³ K). In displacements as large as classical thermal motion's, the cubic forces are 30% of the harmonic ones. The strongest bonds set that figure, which says little of a loosely held atom. Over all the modes, most of which carry little heat, the phonons' widths are on average 3.0% of their frequencies, and would be 1.3% without four-phonon scattering. Four-phonon collisions make 35% of the scattering of those that carry the heat.", "Half of the heat is carried by phonons below 30 cm⁻¹, and nine tenths below 75, in a spectrum that reaches 207 and whose widest gap runs from 143 to 165. Half is carried by free paths of over 240 nm, in modes that hold 0.52% of the heat capacity. Half is carried by phonons that are faster than 2.1 km/s, and half by those that live longer than 140 ps. These medians follow whichever modes still carry the heat, so more scattering can raise them.", "By frequency, 15% of the heat is carried below 20 cm⁻¹, and from there, in steps of 10 cm⁻¹, the shares are 28, 30, 6, 4, 5, 3, 3 and 3%, with 3% above 100. By branch, counted from the lowest at each wavevector, the first 6 carry 12, 15, 7, 8, 29 and 3%, and the other 42 together 27%.", "These are the 8 modes with the largest shares of the heat on this mesh of 507 wavevectors, each with its number of equivalent wavevectors, its frequency, speed and lifetime, and their joint share: branch 5 at q = (1/13, 0, 1/3), ×12, 30 cm⁻¹, 3.6 km/s, 210 ps, 13.4%; branch 5 at q = (1/13, 0, 0), ×6, 27 cm⁻¹, 3.6 km/s, 310 ps, 12.1%; branch 2 at q = (1/13, 0, 1/3), ×12, 17 cm⁻¹, 2.2 km/s, 190 ps, 4.5%; branch 1 at q = (1/13, 0, 1/3), ×12, 16 cm⁻¹, 1.9 km/s, 170 ps, 3.1%; branch 4 at q = (1/13, 0, 1/3), ×12, 24 cm⁻¹, 2.2 km/s, 170 ps, 2.6%; branch 5 at q = (0, 0, 1/3), ×2, 16 cm⁻¹, 4.2 km/s, 210 ps, 2.0%; branch 2 at q = (1/13, 0, 0), ×6, 14 cm⁻¹, 1.9 km/s, 180 ps, 2.0%; branch 3 at q = (1/13, 0, 1/3), ×12, 20 cm⁻¹, 1.8 km/s, 150 ps, 1.6%. The modes nearest Γ also stand for the longer waves that the mesh misses, so their shares, and those of the lowest frequencies, depend on the mesh. The four-phonon rates are sampled at random, so the lifetime and share of a mode that is scattered mostly that way can be far off.", "It would be 60% higher without four-phonon scattering, 1% higher with one isotope of each element, and the same by relaxation times. Tunnelling between modes gives 3% of it, or 0.26 W/(m K), which is left out of the shares of the heat above. Our own correction for the longest sound waves, which phono3py's mesh samples poorly, gives 16% of the conductivity. In grains of 100 nm, whose walls scatter every phonon, it is 3.18 W/(m K), or 41% as much. That includes 0.27 W/(m K) of tunnelling, which was calculated again with the walls' scattering added to the modes' widths. Of the heat in those grains, tunnelling aside, half is carried below 47 cm⁻¹ and nine tenths below 96, and the lowest three branches carry 27%. With tunnelling, the conductivity within such a grain is 3.48 W/(m K) along a, 3.48 along b and 2.58 along c. Tunnelling isn't calculated again for the mean values without four-phonon scattering and with one isotope of each element, but is held at 0.26 W/(m K).", "By the fitted force constants, the lowest optical mode at Γ is 21 cm⁻¹, moving the atoms mostly perpendicular to c, with 65% of its kinetic energy on Te (30% on Te1 and 25% on Te3) and 35% on Zn (15% on Zn2 and 14% on Zn1); and the lowest mode of the waves that double the cell, at A, is 11 cm⁻¹, moving the atoms mostly perpendicular to c, with 66% of its kinetic energy on Te (17% on Te1 and 17% on Te3) and 34% on Zn. Under 40 cm⁻¹ the fit can be off by tens of cm⁻¹, and can hide a weak instability. A mode can be low because its atoms are heavy, so these shares needn't show which atom is held most loosely.", "A separate calculation of its harmonic spectrum, by frozen waves, found no imaginary mode at its own wavevectors."]}, "run_times": {"this_property": ["Drawing of randomly displaced supercells: 1 s on 4 vCPUs (AMD EPYC).", "r²SCAN+rVV10 single point, 88 runs: from 12 s (48 atoms, 8 k-points) to 71 s (80 atoms, 12 k-points) on 16 vCPUs (AMD EPYC), summing to 36 min.", "r²SCAN DFPT permittivity and Born charges with their ground state (16 atoms, 49 k-points, 200-point k-mesh for the density and further k-points of its own for the field's response): 2.0 min on 16 vCPUs (AMD EPYC).", "phono3py and FourPhonon, phonon Boltzmann transport with three-phonon scattering and randomly sampled four-phonon processes, after a fit of force constants to given forces (16 atoms, 507 three-phonon q-points): 3.8 min on 16 vCPUs (AMD EPYC).", "Together these used 11 vCPU-hours."]}}